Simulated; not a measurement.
{"formula": "YAl3(BO3)4", "space_group": "R32", "property": "the elastic constants, and the bulk, shear and Young's moduli", "method": {"name": "small strains, starting from the crystal as relaxed in PBE", "program": "our DFT code", "run_in": "PBE", "as_run": ["Our DFT code strained the relaxed crystal, in PBE."], "by_quantity": ["bulk modulus: PBE, Hill's mean"], "in_general": "The cell is strained slightly along each independent direction, its atoms are relaxed, and the elastic constants are read from the stresses, in the ground state's own method and magnetic order. The moduli are Hill's means for a dense polycrystal at 0 K. They say how a perfect crystal gives at first, and nothing of when it yields or breaks. Our DFT code, VASP or ABINIT gives the forces and stresses, and our own scripts fit the constants to them. Outside our DFT code they also relax the atoms, and they correct VASP's stress for its cutoff."}, "notes": ["Our DFT code strained the relaxed crystal, in PBE."], "values": {"bulk_modulus_in_GPa": 185, "shear_modulus_in_GPa": 84, "Young's_modulus_in_GPa": 218}, "structure": {"cell": {"a": 9.359, "c": 7.315}, "sites": [["Y", "3a", 0, 0, 0], ["Al", "9d", 0.4449, 0, 0], ["B", "3b", 0, 0, 0.5], ["B", "9e", 0.5563, 0, 0.5], ["O", "9e", 0.1486, 0, 0.5], ["O", "9e", 0.4081, 0, 0.5], ["O", "18f", 0.0322, 0.8161, 0.1878]], "relaxed_in": "PBE", "starting_structure": "a calculated one from the Materials Project"}, "notes_on_the_results": {"notes": ["Elastic constants in GPa (atoms relaxed under strains of about 1%, x along a and y in the plane of a and b): C₁₁ = 381, C₁₂ = 190, C₁₃ = 87.3, C₃₃ = 249, C₄₄ = 66.5, C₁₄ = 20.2.", "A polycrystal, by Hill's mean: bulk modulus 185 GPa, shear modulus 83.6 GPa, Young's modulus 218 GPa, Poisson's ratio 0.30."]}, "run_times": {"this_calculation": ["Our DFT code, PBE relaxation in a fixed cell for the elastic constants, 4 runs (20 atoms, 100 k-points): from 17 s to 32 s (both of those: 7 steps) on 16 vCPUs, summing to 1.7 min.", "Our DFT code, PBE relaxation in a fixed cell for the elastic constants (20 atoms, 100 k-points, 4 steps): 13 s on 4 vCPUs (AMD EPYC).", "Together these used 28 vCPU-minutes."]}}